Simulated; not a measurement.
{"formula": "Th8Al4H11", "space_group": "P-42m", "property": "electric field gradients and quadrupole couplings", "method": {"name": "r²SCAN", "program": "dft", "known_error": "In our tests on 74 crystals, 83 quadrupole couplings of various elements lay typically 10% from the measured ones, and within 25% four times in five, though small ones can be far off."}, "notes": ["The gradients are for atoms at rest. Vzz is the tensor's principal value of largest size. A coupling is the size of eQVzz/h, for the isotope's tabulated quadrupole moment Q (Stone, IAEA, INDC(NDS)-0833, 2021). A site's number counts its element's sites in the structure's order.", "Spin–orbit coupling is left out, which can move the gradients at and beside Th. In our tests it moved some heavy elements' by next to nothing, and Bi's in Bi₂Se₃ by over half.", "Our tests had no ²H."], "caution": "Some of these results are doubtful; see the notes after them.", "values": {"sites": {"Th1": {"Vzz_1e21_V_per_m2": 14.4, "asymmetry": 0.8, "isotope": "229Th", "quadrupole_coupling_size_MHz": 1082, "highest_NQR_line_MHz": 296}, "Th2": {"Vzz_1e21_V_per_m2": 12.3, "asymmetry": 0.26, "isotope": "229Th", "quadrupole_coupling_size_MHz": 923, "highest_NQR_line_MHz": 273}, "Th3": {"Vzz_1e21_V_per_m2": 20.1, "asymmetry": 0.82, "isotope": "229Th", "quadrupole_coupling_size_MHz": 1510, "highest_NQR_line_MHz": 412}, "Th4": {"Vzz_1e21_V_per_m2": 11.7, "asymmetry": 0.71, "isotope": "229Th", "quadrupole_coupling_size_MHz": 876, "highest_NQR_line_MHz": 243}, "Th5": {"Vzz_1e21_V_per_m2": 20.4, "asymmetry": 0.8, "isotope": "229Th", "quadrupole_coupling_size_MHz": 1534, "highest_NQR_line_MHz": 419}, "Th6": {"Vzz_1e21_V_per_m2": 16.1, "asymmetry": 0.77, "isotope": "229Th", "quadrupole_coupling_size_MHz": 1211, "highest_NQR_line_MHz": 333}, "Al1": {"Vzz_1e21_V_per_m2": 2.62, "asymmetry": 0.19, "Vzz_axis": "along c (towards a neighbouring Al)", "isotope": "27Al", "quadrupole_coupling_size_MHz": 9.29, "highest_NQR_line_MHz": 2.77}, "Al2": {"Vzz_1e21_V_per_m2": 2.69, "asymmetry": 0.27, "Vzz_axis": "along c (towards a neighbouring Al)", "isotope": "27Al", "quadrupole_coupling_size_MHz": 9.55, "highest_NQR_line_MHz": 2.82}, "Al3": {"Vzz_1e21_V_per_m2": 2.31, "asymmetry": 0.38, "Vzz_axis": "along c (towards a neighbouring Al)", "isotope": "27Al", "quadrupole_coupling_size_MHz": 8.19, "highest_NQR_line_MHz": 2.39}, "Al4": {"Vzz_1e21_V_per_m2": 2.34, "asymmetry": 0.38, "Vzz_axis": "along c (towards a neighbouring Al)", "isotope": "27Al", "quadrupole_coupling_size_MHz": 8.28, "highest_NQR_line_MHz": 2.42}, "H1": {"Vzz_1e21_V_per_m2": 0.2, "asymmetry": 0.0, "isotope": "2H", "quadrupole_coupling_size_MHz": 0.014, "highest_NQR_line_MHz": 0.01}, "H2": {"Vzz_1e21_V_per_m2": 0.32, "asymmetry": 0.56, "isotope": "2H", "quadrupole_coupling_size_MHz": 0.022, "highest_NQR_line_MHz": 0.019}, "H3": {"Vzz_1e21_V_per_m2": 0.19, "asymmetry": 0.35, "isotope": "2H", "quadrupole_coupling_size_MHz": 0.013, "highest_NQR_line_MHz": 0.011}, "H4": {"Vzz_1e21_V_per_m2": 0.18, "asymmetry": 0.33, "isotope": "2H", "quadrupole_coupling_size_MHz": 0.013, "highest_NQR_line_MHz": 0.011}, "H5": {"Vzz_1e21_V_per_m2": 0.3, "asymmetry": 0.74, "isotope": "2H", "quadrupole_coupling_size_MHz": 0.021, "highest_NQR_line_MHz": 0.019}, "H6": {"Vzz_1e21_V_per_m2": 0.29, "asymmetry": 0.79, "isotope": "2H", "quadrupole_coupling_size_MHz": 0.02, "highest_NQR_line_MHz": 0.019}, "H7": {"Vzz_1e21_V_per_m2": 0.18, "asymmetry": 0.38, "isotope": "2H", "quadrupole_coupling_size_MHz": 0.012, "highest_NQR_line_MHz": 0.01}, "H8": {"Vzz_1e21_V_per_m2": 0.3, "asymmetry": 0.93, "isotope": "2H", "quadrupole_coupling_size_MHz": 0.02, "highest_NQR_line_MHz": 0.02}, "H9": {"Vzz_1e21_V_per_m2": 0.2, "asymmetry": 0.4, "isotope": "2H", "quadrupole_coupling_size_MHz": 0.014, "highest_NQR_line_MHz": 0.011}}}, "structure": {"cell": {"a": 7.702, "c": 19.007}, "sites": [["Th", "4n", 0.1609, 0.1609, 0.416], ["Th", "4n", 0.1681, 0.1681, 0.0832], ["Th", "4n", 0.1634, 0.1634, 0.7513], ["Th", "4n", 0.3336, 0.3336, 0.5836], ["Th", "4n", 0.3369, 0.3369, 0.2526], ["Th", "4n", 0.3397, 0.3397, 0.9156], ["Al", "2e", 0.5, 0, 0], ["Al", "2f", 0.5, 0, 0.5], ["Al", "4m", 0, 0.5, 0.1681], ["Al", "4m", 0, 0.5, 0.3324], ["H", "1a", 0, 0, 0], ["H", "4n", 0.1293, 0.1293, 0.6339], ["H", "4n", 0.1284, 0.1284, 0.2909], ["H", "4n", 0.127, 0.127, 0.8783], ["H", "4n", 0.1289, 0.1289, 0.5337], ["H", "4n", 0.3715, 0.3715, 0.0337], ["H", "4n", 0.372, 0.372, 0.7907], ["H", "4n", 0.3683, 0.3683, 0.1349], ["H", "4n", 0.3717, 0.3717, 0.3792]], "relaxed_in": "r²SCAN", "starting_structure": "a measured one, of the deuterated compound, from the Crystallography Open Database"}, "ground_state": {"method": "r²SCAN", "program": "dft", "energy_above_hull_meV_per_atom": 43, "magnetic_order": "none"}, "notes_on_the_results": {"notes": ["By Löwdin's projections, Al1's p orbital along the axis of Vzz holds 0.67 electrons, and the two across it 0.84 each on average; Al2's p orbital along the axis of Vzz holds 0.67 electrons, and the two across it 0.84 each on average; Al4's p orbital along the axis of Vzz holds 0.67 electrons, and the two across it 0.82 each on average. These counts move charge from anions to cations, so they compare only between sites with like neighbours, and to about 0.03 electron. In our tests an imbalance of under 0.2 electron followed the gradient poorly.", "At Th1, Th2, Th3, Th4, Th5, Th6, H1, H2, H3, H4, H5, H6, H7, H8 and H9, a coarser mesh of k-points may change the gradient by up to a quarter, or by 0.04 × 10²¹ V/m² where it is small.", "We haven't compared a gradient at Th1, Th2, Th3, Th4, Th5 and Th6 with measurement, so the known error doesn't cover it.", "Where the asymmetry is near 1, Vzz's sign and axis say little."]}, "run_times": {"this_property": ["r²SCAN single point with electric field gradients, 2 runs (69 atoms): 44 s (64 k-points) and 59 s (100 k-points) on 16 vCPUs (AMD EPYC).", "r²SCAN single point (69 atoms, 100 k-points): 2.3 min on 16 vCPUs (Intel Xeon).", "Together these used 65 vCPU-minutes."]}}